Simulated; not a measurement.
{"formula": "Mg2Au9", "space_group": "C2/m", "property": "relaxed structure and formation energy", "method": {"name": "r²SCAN", "program": "dft", "known_error": "On alloys and other crystals with few anions or none in our tests, it missed measured formation enthalpies by 0.05 eV per atom and volumes by 1.5% on average. Its competing phases and elements may have used any of our builds. Put on one zero, their energies agreed within 0.13 meV per atom in nine of ten, but about one magnetic run in fifty ended in another state."}, "notes": ["A learned potential took the relaxation's first steps, and DFT finished it. No distortion of lower symmetry was looked for, except any that an order of spins or orbitals brings, so the crystal may be unstable against one.", "The values with spin–orbit coupling rest on a further run, with no atom moved. All the others leave it out.", "The hull is built from a list of measured and predicted phases of these elements, in the same method. Most of those were relaxed by a learned potential and then loosely by DFT, which in a few left the potential's cell as it was.", "In our tests the cohesive energies of 22 transition metals missed by 0.4 eV per atom on average, and a compound carries its elements' errors in proportion.", "The states at the Fermi level are averaged over about 0.1 eV.", "A label such as Au1 counts that element's sites, in the structure's order.", "The formation energy is relative to hcp Mg and fcc Au.", "Our list of phases has no other structure of this formula, so none was compared."], "values": {"formation_energy_eV_per_atom": -0.304, "energy_above_hull_meV_per_atom": 0, "cohesive_energy_eV_per_atom": 3.42, "band_gap_eV": 0.0, "states_at_fermi_level_per_eV_per_atom": 0.25, "unenhanced_sommerfeld_coefficient_mJ_per_K2_per_mol_of_atoms": 0.58, "density_g_per_cm3": 15.84, "volume_Å3_per_atom": 17.35, "magnetic_order": "none", "formation_energy_with_spin_orbit_eV_per_atom": -0.308, "band_gap_with_spin_orbit_eV": 0.0, "states_at_fermi_level_with_spin_orbit_per_eV_per_atom": 0.26, "dimensions_of_bonding": 3, "is_polar": false, "nearest_neighbours_Å": {"Au–Au": 2.85, "Mg–Au": 2.85}, "neighbours": {"Mg": "12 Au at 2.85 to 2.93 Å [cuboctahedron]", "Au1": "8 Au (2 at 2.85, 4 at 2.87 and 2 at 2.93 Å) and 4 Mg at 2.91 Å [cuboctahedron]", "Au2": "10 Au at 2.85 to 2.98 Å and 2 Mg at 2.89 Å [cuboctahedron]", "Au3": "9 Au at 2.88 to 2.94 Å and 3 Mg (1 at 2.90 and 2 at 2.93 Å) [cuboctahedron]", "Au4": "3 Mg (2 at 2.86 and 1 at 2.87 Å) and 9 Au at 2.88 to 2.98 Å [cuboctahedron]", "Au5": "2 Mg at 2.85 and 2.91 Å and 10 Au at 2.87 to 3.04 Å [cuboctahedron]"}, "lowest_mixture_of_other_formulas": [{"formula": "Mg3Au10", "space_group": "P6_3/m", "share_of_atoms": 0.65, "formation_energy_eV_per_atom": -0.382, "structure_is_by_analogy": true}, {"formula": "MgAu10", "space_group": "C2/m", "share_of_atoms": 0.35, "formation_energy_eV_per_atom": -0.155, "structure_is_by_analogy": true}], "energy_above_that_mixture_meV_per_atom": -2}, "structure": {"cell": {"a": 14.845, "b": 4.103, "c": 6.526, "beta": 106.15}, "sites": [["Mg", "4i", 0.362, 0, 0.8151], ["Au", "2a", 0, 0, 0], ["Au", "4i", 0.0891, 0, 0.4479], ["Au", "4i", 0.1825, 0, 0.9085], ["Au", "4i", 0.2706, 0, 0.365], ["Au", "4i", 0.4539, 0, 0.2609]], "relaxed_in": "r²SCAN", "before_relaxation": {"source": "a guess, made by putting other elements into another crystal's structure, and relaxing or resizing it with learned potentials", "space_group": "C2/m", "cell": {"a": 14.867, "b": 4.11, "c": 6.603, "beta": 106.42}, "sites": [["Mg", "4i", 0.3623, 0, 0.814], ["Au", "2a", 0, 0, 0], ["Au", "4i", 0.0886, 0, 0.4498], ["Au", "4i", 0.1826, 0, 0.9072], ["Au", "4i", 0.2695, 0, 0.3639], ["Au", "4i", 0.4528, 0, 0.2613]]}}, "notes_on_the_results": {"notes": ["The relaxed crystal is itself among the listed phases, one built by analogy with a form of Mg₂PdAu₈.", "No lower state came from starting with parallel spins."]}, "run_times": {"relaxation_and_ground_state": ["The learned potential PET-MAD, first guess at the structure, which DFT may not use (11 atoms): 13 s on 4 vCPUs (AMD EPYC).", "r²SCAN single point, 2 runs (11 atoms): 11 s (200 k-points, light settings) and 16 s (60 k-points, spin-polarised) on 4 vCPUs (AMD EPYC).", "r²SCAN single point, 3 runs (11 atoms): from 9 s (200 k-points, spin-polarised, light settings) to 14 s (450 k-points) on 16 vCPUs (AMD EPYC), summing to 34 s.", "r²SCAN relaxation, 2 runs (11 atoms): 12 s (200 k-points, 5 steps) and 20 s (450 k-points, 4 steps) on 16 vCPUs (AMD EPYC).", "r²SCAN single point with band energies (11 atoms, 240 k-points, bands at 366 k-points): 15 s on 16 vCPUs (AMD EPYC).", "r²SCAN single point with density of states (11 atoms, 135 k-points, 1,080-point k-mesh for the density of states): 13 s on 16 vCPUs (AMD EPYC).", "r²SCAN+SOC single point with density of states (11 atoms, 135 k-points, 1,080-point k-mesh for the density of states): 52 s on 16 vCPUs (AMD EPYC).", "Together these used 42 vCPU-minutes."]}}